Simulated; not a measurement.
{"formula": "CaAu3", "space_group": "Pmmn", "property": "relaxed structure and formation energy", "method": {"name": "r²SCAN", "program": "our DFT code", "known_error": "On alloys and other crystals with few anions or none in our tests, it missed measured formation enthalpies by 0.05 eV per atom and volumes by 1.5% on average. Its competing phases and elements may have used any of our builds. Put on one zero, their energies agreed within 0.13 meV per atom in nine of ten, but about one magnetic run in fifty ended in another state."}, "notes": ["A learned potential took the relaxation's first steps, and DFT finished it. No distortion of lower symmetry was looked for, except any that an order of spins or orbitals brings, so the crystal may be unstable against one.", "The values with spin–orbit coupling rest on a further run, with no atom moved. All the others leave it out. In our tests on six compounds, our DFT code and VASP differed by 0.01 eV per atom on average in the coupling's effect on the formation energy.", "The hull is built from a list of measured and predicted phases of these elements, in the same method. Most of those were relaxed by a learned potential and then loosely by DFT, which in a few left the potential's cell as it was.", "In our tests the cohesive energies of 22 transition metals missed by 0.4 eV per atom on average, and a compound carries its elements' errors in proportion.", "The states at the Fermi level are averaged over about 0.1 eV.", "A label such as Au1 counts that element's sites, in the structure's order.", "The formation energy is relative to fcc Ca and fcc Au."], "structure": {"origin_choice": 2, "cell": {"a": 5.024, "b": 5.918, "c": 5.306}, "sites": [["Ca", "2a", 0.25, 0.25, 0.1588], ["Au", "2b", 0.25, 0.75, 0.1839], ["Au", "4e", 0.25, 0.5023, 0.6661]], "relaxed_in": "r²SCAN", "before_relaxation": {"source": "a calculated one from the Alexandria database", "space_group": "Pmmn", "origin_choice": 2, "cell": {"a": 5.052, "b": 6.044, "c": 5.328}, "sites": [["Ca", "2a", 0.25, 0.25, 0.1589], ["Au", "2b", 0.25, 0.75, 0.1804], ["Au", "4e", 0.25, 0.5033, 0.6648]]}}, "values": {"formation_energy_eV_per_atom": -0.587, "energy_above_hull_meV_per_atom": 32, "cohesive_energy_eV_per_atom": 3.67, "band_gap_eV": 0.0, "states_at_fermi_level_per_eV_per_atom": 0.32, "unenhanced_sommerfeld_coefficient_mJ_per_K2_per_mol_of_atoms": 0.75, "density_g_per_cm3": 13.28, "volume_Å3_per_atom": 19.72, "magnetic_order": "none", "formation_energy_with_spin_orbit_eV_per_atom": -0.574, "band_gap_with_spin_orbit_eV": 0.0, "states_at_fermi_level_with_spin_orbit_per_eV_per_atom": 0.34, "dimensions_of_bonding": 3, "is_polar": false, "nearest_neighbours_Å": {"Au–Au": 2.93, "Ca–Au": 2.96}, "neighbours": {"Ca": "12 Au at 2.96 to 3.10 Å [anticuboctahedron]", "Au1": "8 Au (2 at 2.95, 4 at 3.03 and 2 at 3.11 Å) and 4 Ca (2 at 2.96 and 2 at 3.10 Å) [anticuboctahedron]", "Au2": "8 Au at 2.93 to 3.11 Å and 4 Ca (1 at 3.01, 2 at 3.05 and 1 at 3.08 Å) [anticuboctahedron]"}, "lowest_mixture_of_other_formulas": [{"formula": "Ca2Au7", "space_group": "Cmcm", "share_of_atoms": 0.75, "formation_energy_eV_per_atom": -0.571, "structure_is_by_analogy": true}, {"formula": "CaAu2", "space_group": "Imma", "share_of_atoms": 0.25, "formation_energy_eV_per_atom": -0.763, "structure_is_from": "the Materials Project"}], "energy_above_that_mixture_meV_per_atom": 32}, "notes_on_the_results": {"notes": ["Learned potentials relaxed some other structures of this formula and put them higher, and DFT didn't calculate them, so one may still be lower. The nearest are in space groups P6_3/mmc and I4/mmm, and are estimated to lie about 10 and 20 meV per atom higher.", "The relaxed crystal is itself among the listed phases, one built by analogy with a form of YbAu₃.", "No lower state came from starting with parallel spins."]}, "run_times": {"relaxation_and_ground_state": ["The learned potential PET-MAD, first guess at the structure, which DFT may not use (8 atoms): 15 s on 4 vCPUs (AMD EPYC).", "Our DFT code, r²SCAN single point, 5 runs (8 atoms): from 7 s (54 k-points, spin-polarised) to 21 s (560 k-points) on 4 vCPUs, summing to 64 s.", "Our DFT code, r²SCAN relaxation (8 atoms, 240 k-points, 5 steps): 7 s on 16 vCPUs (AMD EPYC).", "Our DFT code, r²SCAN single point with band energies (8 atoms, 300 k-points, bands at 255 k-points): 8 s on 16 vCPUs (AMD EPYC).", "Our DFT code, r²SCAN single point with density of states (8 atoms, 108 k-points, 864-point k-mesh for the density of states): 15 s on 4 vCPUs (Intel Xeon).", "Our DFT code, r²SCAN+SOC single point with density of states (8 atoms, 108 k-points, 864-point k-mesh for the density of states): 25 s on 16 vCPUs (AMD EPYC).", "Together these used 17 vCPU-minutes."]}}